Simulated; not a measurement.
{"material": "amorphous Ta₃₅La₃₄Hf₃₁ oxide", "nominal_atomic_percent": {"Hf": 10.32, "La": 11.31, "O": 66.72, "Ta": 11.65}, "how_its_cells_were_made": "The learned potential PET-MAD-S 1.6 cooled 6 melts of about 99 atoms (starting temperature 4400 to 4500 K) at 96 to 99 K/ps, with its pressure corrected to DFT's, to 45% of their starting temperature, and then to 300 K in a few ps. VASP, in r²SCAN+rVV10 without spin, then relaxed each glass's atoms and volume at 0 K. Springs kept the hot anions from pairing. So fast a quench leaves more disorder than a real glass has, and the composition may really crystallise or unmix.", "cell": "Number 2 of 6. One cell's values scatter about the glass's.", "atoms_in_the_cell": {"Hf": 10, "La": 12, "O": 68, "Ta": 12}, "structure": {"method": "A learned potential's quench, last relaxed in r²SCAN+rVV10 by our DFT code.", "cubic_cell_side_angstrom": 11.242, "positions_angstrom": {"Hf": [[1.62, 5.86, 0.54], [6.92, 7.46, 8.46], [6.54, 8.16, 5.06], [1.43, 6.27, 5.62], [10.89, 4.79, 3.32], [5.3, 4.94, 6.52], [7.09, 2.0, 6.56], [8.59, 4.72, 6.08], [8.96, 5.38, 0.24], [4.22, 9.53, 10.63]], "La": [[9.11, 1.55, 0.84], [0.82, 1.62, 7.0], [5.26, 10.99, 2.59], [4.16, 7.39, 2.99], [7.01, 5.24, 3.2], [7.54, 8.4, 1.11], [4.21, 2.14, 9.31], [4.51, 10.25, 6.85], [2.93, 3.29, 2.41], [0.78, 8.69, 3.03], [10.46, 6.38, 8.58], [9.28, 10.11, 7.88]], "O": [[5.46, 6.36, 4.99], [6.52, 7.81, 3.06], [5.04, 10.87, 9.13], [0.22, 10.6, 11.19], [8.03, 0.87, 5.12], [9.62, 7.25, 10.74], [2.98, 11.14, 10.85], [0.01, 2.87, 2.92], [3.96, 1.39, 3.53], [11.04, 2.12, 10.85], [9.8, 9.1, 1.38], [1.78, 1.85, 9.51], [10.97, 6.85, 4.2], [6.83, 3.89, 5.39], [7.18, 5.67, 7.29], [11.08, 8.57, 6.57], [11.0, 8.69, 9.19], [1.14, 5.68, 9.75], [4.89, 5.95, 8.48], [2.78, 4.06, 8.86], [5.5, 3.06, 7.49], [5.49, 7.94, 10.07], [9.15, 4.4, 4.13], [5.88, 8.32, 7.02], [4.29, 1.99, 0.7], [1.47, 10.73, 3.44], [3.4, 6.34, 10.56], [7.88, 3.78, 0.89], [8.79, 3.01, 6.99], [2.68, 5.73, 2.15], [3.17, 1.32, 7.06], [1.84, 1.94, 4.8], [4.15, 3.75, 5.1], [8.17, 6.74, 4.98], [1.56, 1.32, 1.69], [2.83, 9.01, 9.06], [1.87, 3.88, 0.24], [0.4, 10.85, 8.09], [8.48, 6.37, 1.86], [2.31, 7.55, 4.48], [7.61, 10.29, 2.92], [8.77, 7.77, 7.5], [5.29, 3.87, 2.3], [8.74, 11.19, 10.44], [10.09, 9.2, 4.13], [1.5, 7.06, 7.69], [0.3, 3.65, 8.01], [5.58, 6.34, 1.2], [10.18, 4.46, 10.16], [6.86, 1.47, 1.88], [10.0, 0.45, 2.74], [10.73, 0.59, 5.19], [6.06, 10.32, 0.19], [7.55, 9.28, 9.23], [1.08, 7.91, 0.65], [2.33, 9.78, 6.43], [3.18, 5.59, 6.66], [6.59, 1.71, 10.42], [7.33, 6.12, 10.21], [4.01, 9.12, 1.37], [1.27, 4.69, 4.49], [7.36, 0.5, 7.95], [8.25, 9.38, 5.59], [5.08, 9.45, 4.58], [10.99, 5.43, 1.39], [5.44, 0.96, 5.68], [10.35, 5.89, 6.33], [5.33, 4.09, 10.63]], "Ta": [[0.72, 3.58, 9.83], [1.35, 9.19, 7.85], [0.5, 1.07, 3.63], [5.96, 2.81, 0.9], [10.82, 8.74, 11.14], [1.37, 0.8, 11.17], [8.9, 10.82, 4.12], [3.85, 1.97, 5.33], [6.92, 11.17, 9.84], [5.36, 5.98, 10.67], [2.89, 5.87, 8.6], [9.7, 7.78, 5.48]]}}, "density": {"method": "The volume that VASP's r²SCAN+rVV10 gave after the learned potential's quench.", "known_error": "It was 4% from the measured density (root mean square) in 45 oxide glasses and dense films.", "g_per_cm3": 7.84}, "thermal_conductivity": {"method": "Calculated by the harmonic theory of Allen and Feldman, in r²SCAN+rVV10 without spin, by our plane-wave PAW DFT code. That relaxed the cell's atoms again at its volume, to 0.003 eV/Å, and found its force constants by perturbation theory, at 500 eV and Γ. They were interpolated to 4×4×4 wavevectors, with the long-ranged forces of the Born charges. A mode's diffusivity sums its couplings to the others by the heat flux, and we gave that sum's delta function a Gaussian's standard deviation of 0.98 meV, which is four spacings of the lower half of the modes. The modes have Bose–Einstein statistics, and the structure is frozen at every temperature. Anharmonicity, the long free paths of sound waves, any electrons' heat and a film's interfaces are left out.", "known_error": "It usually reads low, and it failed its check on films. For about 55 bulk oxide glasses at room temperature, it gave a median 0.8 of the measured value, and 0.65 to 1.1 for eight in ten. About a quarter of those were measured as diffusivities, which we multiplied by our own heat capacities. For 19 oxide and nitride films the median was 0.8 too, but that range was 0.5 to 1.6, and it predicted the changes between one laboratory's films no better than assuming none. In–Zn and In–Ga–Zn oxides read 0.45 to 0.75, and no oxide of Hf or Zr could be checked. Other temperatures are nearly unchecked, and the cold values can be much lower still, as Si₃N₄'s was at 100 K.", "at_300_k_w_per_m_k": 0.727, "along_x_y_and_z_at_300_k_w_per_m_k": [0.729, 0.732, 0.72], "by_temperature_w_per_m_k": {"100 K": 0.393, "150 K": 0.521, "200 K": 0.614, "250 K": 0.68, "300 K": 0.727, "400 K": 0.785, "500 K": 0.818, "600 K": 0.837}}, "dielectric_response": {"method": "Perturbation theory in r²SCAN+rVV10 by our DFT code, on a shifted 2×2×2 mesh, with the ions' part from the harmonic modes at Γ. One soft mode can dominate that part in a cell.", "known_error": "These weren't themselves checked against measurements. In 356 oxide cells both constants were a median 2% above those of a method in VASP, whose static constant erred by about 25% against measured oxides. That one was 1.6 to 1.8 times too high for five of nine films with much La or Zr, and only 0.4 to 0.6 of the four highest measured constants, those of Nb₂O₅, SrTa₂O₆, LaLuO₃ and a bismuth borate.", "electronic_dielectric_constant": 4.31, "static_dielectric_constant": 21.1, "mean_born_charges_e": {"Hf": 5.07, "La": 4.32, "O": -2.52, "Ta": 5.72}}, "run_times": ["r²SCAN+rVV10 relaxation, perturbation theory with a field and Allen–Feldman sums in our DFT code (102 atoms): 813 s on 16 vCPUs (AMD EPYC)."]}